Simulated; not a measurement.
{"formula": "SrFeP", "space_group": "P4/nmm", "property": "altermagnetism and spin splitting", "method": {"name": "r²SCAN+rVV10", "program": "dft", "known_error": "Its classing of a given order agreed with a second analysis for all 137 antiferromagnets in our tests, so it is as sure as the calculated order and structure."}, "notes": ["In the calculated order, spins are opposed in half of the Fe–Fe pairs at 2.72 Å and in all at 3.85 Å. The real crystal's pattern can be another.", "The remaining notes are on the crystal's structure and ground state.", "r²SCAN puts the magnetic metals Cr, Fe and Co too low in energy beside many of their compounds, so one that has been made can seem unstable, most of all where that element is among its competing phases.", "In square sheets of Fe in tetrahedra, r²SCAN gives moments that are too large, and often a gap. Real crystals with such sheets are mostly metals, with smaller moments or, as in FeSe and LiFeAs, no magnetic order.", "r²SCAN+rVV10 can give a metal moments that are too large, or that the real one lacks, and can choose the wrong order."], "caution": "The crystal's structure or ground state is in some doubt; see the notes after the results.", "structure": {"origin_choice": 2, "cell": {"a": 3.847, "c": 9.162}, "sites": [["Sr", "2c", 0.25, 0.25, 0.2996], ["Fe", "2a", 0.75, 0.25, 0], ["P", "2c", 0.25, 0.25, 0.8617]], "relaxed_in": "r²SCAN+rVV10", "starting_structure": "a calculated one from the Alexandria database"}, "values": {"is_altermagnet": false, "largest_spin_moment_within_a_sphere_μB": 2.36}, "ground_state": {"method": "r²SCAN+rVV10", "program": "dft", "energy_above_hull_meV_per_atom": 136, "magnetic_order": "antiferromagnetic"}, "notes_on_the_results": {"notes": ["It isn't an altermagnet, since a translation takes one spin's atoms to the other's, which makes the two spins' bands the same at every k-point. None of the orders that were searched is one.", "The remaining notes are on the crystal's structure and ground state.", "In its magnetic order, a distortion strains the crystal by up to 1.2%, which is averaged out in the structure that is given."]}}